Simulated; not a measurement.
{"formula": "CaLa2InO", "space_group": "P4/mmm", "property": "plasma frequency and Fermi velocity", "method": {"name": "r²SCAN+rVV10", "program": "The DFT code and BoltzTraP2 26.3.1", "known_error": "In our tests on 28 metals, its plasma frequencies missed the measured ones by 13% in the median and were mostly too high, most of all in the magnets Fe and FeSn, at 1.7 and 2.6 times the measured."}, "notes": ["BoltzTraP2 interpolated the bands from 165 irreducible k-points. The sums over the Fermi surface are at 300 K, without spin–orbit coupling. The plasma frequency is Drude's, unscreened. All electrons are taken to have one mean free path λ, which isn't calculated. Correlations that make electrons heavier are left out."], "structure": {"cell": {"a": 5.061, "c": 4.876}, "sites": [["Ca", "1a", 0, 0, 0], ["La", "2e", 0, 0.5, 0.5], ["In", "1c", 0.5, 0.5, 0], ["O", "1b", 0, 0, 0.5]], "relaxed_in": "r²SCAN+rVV10", "starting_structure": "a calculated one from the Alexandria database"}, "values": {"plasma_frequency_eV": 2.96, "rms_fermi_velocity_1e5_m_per_s": 4.18, "resistivity_times_mean_free_path_1e-16_ohm_m2": 25.1, "lowest_plasma_frequency_eV": 2.41, "highest_plasma_frequency_eV": 3.19, "resistivity_times_mean_free_path_along_best_axis_1e-16_ohm_m2": 22.1, "resistivity_times_mean_free_path_along_worst_axis_1e-16_ohm_m2": 34.6}, "ground_state": {"method": "r²SCAN+rVV10", "program": "dft", "energy_above_hull_meV_per_atom": 33, "magnetic_order": "none"}, "notes_on_the_results": {"notes": ["The plasma frequency is 3.19 eV in the ab plane and 2.41 along c, with a root mean square of 2.96. On their own k-mesh, these sums have 0.48 states per eV and atom at the Fermi level.", "The resistivity times λ is 22.1 × 10⁻¹⁶ Ω m² in the ab plane and 34.6 along c, with a harmonic mean of 25.1."]}, "run_times": {"this_property": ["r²SCAN+rVV10 single point with band energies, 2 runs (5 atoms, 360 k-points): 8 s (bands at 70 k-points) and 9 s (bands at 165 k-points) on 4 vCPUs (AMD EPYC).", "r²SCAN+rVV10 single point with band energies (5 atoms, 360 k-points, bands at 320 k-points): 8 s on 16 vCPUs (AMD EPYC).", "BoltzTraP2, band interpolation and Boltzmann transport, 2 runs (5 atoms, 5 bands): 4 s (70 irreducible k-points) and 4 s (165 irreducible k-points) on 4 vCPUs (AMD EPYC).", "Together these used 3.8 vCPU-minutes."]}}